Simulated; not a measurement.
{"formula": "LaSbO4", "space_group": "P2_1/c", "property": "lattice thermal conductivity", "of": {"temperature_K": 600}, "method": {"name": "the phonons' Boltzmann equation with three-phonon, four-phonon and isotope scattering, and wave-like tunnelling between branches, on forces from r²SCAN", "program": "Our DFT code, phono3py 4.13 and FourPhonon 1.3, with our own scripts for the force constants", "known_error": "In our test of r²SCAN near 300 K on 44 crystals that are bonded in three dimensions, it lay typically 13% above single crystals' measured values and 50% above polycrystals', and one in ten was off by a factor of 2."}, "notes": ["The crystal is taken as perfectly ordered, and any mixing of its elements on one kind of site, as in a solid solution, would usually lower the conductivity, and greatly if their masses differ widely.", "The conductivity is a mean over directions, for the perfect lattice as it is at 0 K, whether or not that survives to this temperature.", "The force constants were fitted to the forces in 70 randomly displaced supercells, with Born charges found by perturbation theory in our DFT code with r²SCAN.", "The strongest bonds set the cubic forces' share, which says little of a loosely held atom.", "The carriers' medians are weighted by the heat that each mode carries, and that of the free path needn't be the product of the other two. These medians follow whichever modes still carry the heat, so more scattering can raise them.", "Branches are counted from the lowest at each wavevector.", "The phonons' mesh has 243 wavevectors, and a listed mode's share of the heat is that of all its equivalent wavevectors together. The modes nearest Γ also stand for the longer waves that the mesh misses, so their shares, and those of the lowest frequencies, depend on the mesh.", "Tunnelling between branches is in the conductivity, and is left out of the shares of the heat and of the medians.", "The grains' walls are taken to scatter every phonon. The values by axis within one grain have the bulk crystal's tunnelling.", "Wavevectors q are in the reciprocal axes of the conventional cell.", "The values leave out spin–orbit coupling.", "The remaining notes are on the crystal's structure and ground state.", "The gap in r²SCAN is typically 20 to 30% too narrow, by our tests."], "caution": "The crystal's structure or ground state is in some doubt; see the notes after the results.", "values": {"conductivity_W_per_m_K": 1.6, "conductivity_by_axis_W_per_m_K": {"a": 1.7, "b": 1.7, "c": 1.4}, "principal_conductivities_W_per_m_K": [1.3, 1.7, 1.9], "isotopically_pure_conductivity_W_per_m_K": 1.6, "conductivity_in_100_nm_grains_W_per_m_K": 1.4, "conductivity_by_axis_within_one_100_nm_grain_W_per_m_K": {"a": 1.5, "b": 1.5, "c": 1.2}, "frequency_below_which_heat_is_carried_in_100_nm_grains_cm-1": {"50%": 62, "90%": 373}, "percent_of_heat_by_the_lowest_three_branches_in_100_nm_grains": 48, "lattice_thermal_diffusivity_mm2_per_s": 0.63, "isochoric_heat_capacity_MJ_per_m3_K": 2.59, "heat_carriers": {"median_free_path_nm": 7.4, "median_speed_km_per_s": 2.0, "median_lifetime_ps": 3.5, "percent_of_heat_capacity_that_carries_half_the_heat": 1.0}, "frequency_below_which_heat_is_carried_cm-1": {"50%": 54, "90%": 321}, "percent_of_heat_by_frequency_cm-1": {"0 to 100": 75, "100 to 200": 11, "200 to 300": 4, "300 to 400": 2, "400 to 500": 2, "500 to 600": 4, "over 600": 2}, "percent_of_heat_by_branch": {"1": 19, "2": 19, "3": 18, "4": 6, "5": 6, "6": 2, "7 to 72": 30}, "modes_that_carry_the_most_heat": [{"branch": 3, "at": "q = (1/9, 0, 0)", "equivalent_wavevectors": 2, "frequency_cm-1": 40, "speed_km_per_s": 5.5, "lifetime_ps": 14, "percent_of_heat": 6.0}, {"branch": 1, "at": "q = (1/9, 0, 0)", "equivalent_wavevectors": 2, "frequency_cm-1": 19, "speed_km_per_s": 2.7, "lifetime_ps": 34, "percent_of_heat": 3.4}, {"branch": 1, "at": "q = (1/9, 0, −1/3)", "equivalent_wavevectors": 2, "frequency_cm-1": 24, "speed_km_per_s": 2.9, "lifetime_ps": 21, "percent_of_heat": 2.9}, {"branch": 2, "at": "q = (0, 1/9, 0)", "equivalent_wavevectors": 2, "frequency_cm-1": 23, "speed_km_per_s": 3.0, "lifetime_ps": 20, "percent_of_heat": 2.7}, {"branch": 2, "at": "q = (1/9, 1/9, 0)", "equivalent_wavevectors": 4, "frequency_cm-1": 28, "speed_km_per_s": 2.6, "lifetime_ps": 16, "percent_of_heat": 2.6}, {"branch": 3, "at": "q = (0, 1/9, 0)", "equivalent_wavevectors": 2, "frequency_cm-1": 33, "speed_km_per_s": 3.5, "lifetime_ps": 13, "percent_of_heat": 2.2}, {"branch": 2, "at": "q = (0, 0, 1/3)", "equivalent_wavevectors": 2, "frequency_cm-1": 24, "speed_km_per_s": 2.3, "lifetime_ps": 23, "percent_of_heat": 2.1}, {"branch": 1, "at": "q = (1/9, 1/9, 0)", "equivalent_wavevectors": 4, "frequency_cm-1": 26, "speed_km_per_s": 2.1, "lifetime_ps": 16, "percent_of_heat": 1.8}], "heat_capacity_weighted_anharmonic_linewidth_percent_of_frequency": 3.8, "cubic_forces_at_classical_thermal_displacements_percent_of_harmonic": 20, "four_phonon_percent_of_heat_carrying_phonons_scattering": 13, "tunnelling_percent_of_conductivity": 28}, "structure": {"cell": {"a": 5.421, "b": 5.095, "c": 13.672, "beta": 109.52}, "sites": [["La", "4e", 0.1553, 0.1994, 0.1638], ["Sb", "4e", 0.4189, 0.2485, 0.4306], ["O", "4e", 0.0877, 0.1244, 0.333], ["O", "4e", 0.2563, 0.5638, 0.4722], ["O", "4e", 0.3632, 0.0714, 0.5552], ["O", "4e", 0.4948, 0.1045, 0.8136]], "relaxed_in": "r²SCAN", "starting_structure": "a calculated one from the Materials Project"}, "ground_state": {"method": "r²SCAN", "program": "our DFT code", "energy_above_hull_meV_per_atom": 0, "magnetic_order": "none"}, "notes_on_the_results": {"notes": ["The direction of the lowest principal value lies 17° from c.", "The conductivity would be 12% higher without four-phonon scattering, and unchanged in the relaxation-time approximation.", "Our own correction for the longest sound waves, which phono3py's mesh samples poorly, gives 11% of the conductivity.", "Tunnelling isn't calculated again for the mean values without four-phonon scattering, with one isotope of each element and in grains, but is held at 0.45 W/(m K).", "By the fitted force constants, the lowest optical mode at Γ is 61 cm⁻¹, moving the atoms mostly along a, with 50% of its kinetic energy on Sb, 28% on La and 22% on O; and the lowest mode of the waves that double the cell, at q = (0, 0, 1/2), is 28 cm⁻¹, with 51% of its kinetic energy on La, 31% on Sb and 18% on O. Under 40 cm⁻¹ the fit can be off by tens of cm⁻¹, and can hide a weak instability.", "A separate calculation of its harmonic spectrum, by frozen waves, found no imaginary mode at its own wavevectors.", "The remaining notes are on the crystal's structure and ground state.", "Only estimates put some other structures of this formula higher, so one may still be lower. They rest partly on a stored DFT result in ABINIT's r²SCAN, shifted by a fit to the scale of our DFT code's r²SCAN, and partly on a structure that a learned potential relaxed, and DFT didn't."]}, "run_times": {"this_property": ["Drawing of randomly displaced supercells: 2 s on 4 vCPUs (Intel Xeon).", "Our DFT code, r²SCAN single point, 72 runs: from 10 s (72 atoms, 4 k-points) to 64 s (120 atoms, 2×2×2 k-mesh) on 16 vCPUs (AMD EPYC), summing to 22 min.", "Our DFT code, r²SCAN single point, 2 runs (72 atoms, 3 k-points): 37 to 39 s each on 4 vCPUs (AMD EPYC).", "Our DFT code, r²SCAN DFPT permittivity and Born charges with their ground state (24 atoms, 32 k-points, further k-points of its own for the field's response): 30 s on 16 vCPUs (AMD EPYC).", "phono3py and FourPhonon, phonon Boltzmann transport with three-phonon scattering and randomly sampled four-phonon processes, after a fit of force constants to given forces (24 atoms, 243 three-phonon q-points): 7.4 min on 16 vCPUs (AMD EPYC).", "Together these used 8.1 vCPU-hours."]}}